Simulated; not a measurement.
{"formula": "NaPb3", "space_group": "Pm-3m", "property": "surface energy and work function", "of": {"face": "(1 0 0)", "terminations": ["2 Pb, with NaPb at 2.45 Å beneath it as cut", "NaPb, with 2 Pb at 2.45 Å beneath it as cut"]}, "method": {"name": "r²SCAN on a slab", "program": "dft", "known_error": "In our r²SCAN tests, work functions were 0.2 eV too low on average and up to 0.7 (37 faces of 16 crystals), and five elements' mean surface energies within 21% of measurement; compounds' are untested."}, "notes": ["The surface stress is rough: in our test on one face of a metal, it went from 0.8 to 1.9 N/m with the mesh and the thickness.", "The cut breaks 16.7 Na–Pb (3.46 Å) and 16.7 Pb–Pb (3.46 Å) bonds per nm², for the two new faces together.", "The slab's two sides differ, so its energy and stress are their means, and any pair of numbers is in the order of the terminations.", "The slab is bare and stoichiometric. A learned potential (PET-OMat) chose its cut and starting positions, from which r²SCAN relaxed it, with its middle held. A reconstruction may have been missed, and no other thickness was tried.", "The values leave out spin–orbit coupling."], "caution": "Some of these results are doubtful; see the notes after them.", "structure": {"cell": {"a": 4.895}, "sites": [["Na", "1a", 0, 0, 0], ["Pb", "3c", 0, 0.5, 0.5]], "relaxed_in": "r²SCAN", "starting_structure": "a measured one from the Crystallography Open Database", "slab": {"atoms": 12, "thickness_A": 14.7, "surface_cell": {"a": 4.89, "b": 4.89, "gamma": 90.0}}}, "values": {"mean_surface_energy_J_per_m2": 0.34, "work_function_eV": [4.15, 3.08], "mean_tensile_surface_stress_averaged_over_directions_N_per_m": 1.4, "outer_atoms_move_out_from_slab_middle_A": [{"Pb": 0.19}, {"Na": 0.3, "Pb": 0.02}]}, "ground_state": {"method": "r²SCAN", "program": "dft", "energy_above_hull_meV_per_atom": 0, "magnetic_order": "none"}, "notes_on_the_results": {"notes": ["The atoms of so soft a crystal can stay where the learned potential left them, with forces under the limit, so the outer atoms' moves are unsure.", "Another cut of this face gives 0.42 J/m².", "The remaining notes are on the crystal's structure and ground state.", "An estimate puts this formula's other structure higher. It rests on a stored DFT result in the DFT code's r²SCAN."]}, "run_times": {"this_property": ["The learned potential PET-OMat, first guess at the structure, which DFT may not use (4 atoms): 9 s on 4 vCPUs (AMD EPYC).", "The learned potential PET-OMat, screening and relaxations of candidate slabs, 3 runs (at most 112 atoms): from 27 s (1 face) to 1.8 min (9 faces) on 16 vCPUs (AMD EPYC), summing to 2.7 min.", "r²SCAN relaxation in a fixed cell, 5 runs (cell with vacuum): from 11 s (12 atoms, 64 k-points, 5 steps) to 38 s (20 atoms, 48 k-points, 5 steps) on 16 vCPUs (AMD EPYC), summing to 1.9 min.", "r²SCAN single point, 4 runs (cell with vacuum): from 13 s (24 atoms, 64 k-points) to 34 s (40 atoms, 48 k-points) on 16 vCPUs (AMD EPYC), summing to 1.7 min.", "r²SCAN single point, 6 runs: from 23 s (4 atoms, 2,016 k-points) to 80 s (8 atoms, 912 k-points) on 4 vCPUs (Intel Xeon), summing to 4.6 min.", "Together these used 2.0 vCPU-hours.", "These runs were for 5 cuts of its faces together."]}}